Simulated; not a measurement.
{"formula": "Y2Pt6Ge", "space_group": "P-3m1", "property": "electric field gradients and quadrupole couplings", "method": {"name": "r²SCAN", "program": "dft", "known_error": "These runs use's own PAW data, which differ from the ground state's."}, "notes": ["The gradients are for atoms at rest. Vzz is the tensor's principal value of largest size. A coupling is the size of eQVzz/h, for the isotope's tabulated quadrupole moment Q (Stone, IAEA, INDC(NDS)-0833, 2021).", "Spin–orbit coupling is left out, which can move the gradients at and beside Pt. In our tests it moved some heavy elements' by next to nothing, and Bi's in Bi₂Se₃ by over half.", "We haven't compared a gradient at Pt with measurement, so the known error doesn't cover it."], "caution": "Some of these results are doubtful; see the notes after them.", "values": {"sites": {"Y": {"Vzz_1e21_V_per_m2": 2.66, "asymmetry": 0.0}, "Pt": {"Vzz_1e21_V_per_m2": -17.2, "asymmetry": 0.08, "Vzz_axis": "at 59° to its shortest bond (to Ge)"}, "Ge": {"Vzz_1e21_V_per_m2": -7.52, "asymmetry": 0.0, "isotope": "73Ge", "quadrupole_coupling_size_MHz": 35.6, "highest_NQR_line_MHz": 5.94}}}, "structure": {"cell": {"a": 5.613, "c": 5.905}, "sites": [["Y", "2d", "1/3", "2/3", 0.1526], ["Pt", "6i", 0.1727, 0.8273, 0.6927], ["Ge", "1a", 0, 0, 0]], "relaxed_in": "r²SCAN", "starting_structure": "a guess, made by putting other elements into another crystal's structure, and relaxing or resizing it with learned potentials"}, "ground_state": {"method": "r²SCAN", "program": "dft", "energy_above_hull_meV_per_atom": 0, "magnetic_order": "none"}, "notes_on_the_results": {"notes": ["Among the atoms of Pt, Vzz lies along 3 different directions.", "By Löwdin's projections in the DFT code, Pt's d orbitals hold 9.03 electrons, and dxy + dx²−y² − (dxz + dyz)/2 − dz² is +0.06, with z along the axis of Vzz. These counts move charge from anions to cations, so they compare only between sites with like neighbours, and to about 0.03 electron. A positive imbalance makes Vzz more positive, but uneven p orbitals, which aren't counted, often outweigh it.", "The gradient at Pt is what is left of large parts that cancel.", "At Y and Ge, a coarser mesh of k-points may change the gradient by up to a quarter, or by 0.04 × 10²¹ V/m² where it is small."]}, "run_times": {"this_property": ["r²SCAN single point with electric field gradients (9 atoms, 3,150 k-points): 2.2 min on 4 vCPUs (Intel Xeon).", "r²SCAN single point with electric field gradients on a coarser k-mesh as a check (9 atoms, 1,617 k-points): 83 s on 4 vCPUs (Intel Xeon).", "r²SCAN single point (9 atoms, 675 k-points): 26 s on 4 vCPUs (AMD EPYC).", "Together these used 16 vCPU-minutes."]}}